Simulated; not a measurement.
{"step": "Mo((CH3)3CNH)(NH3)* → Mo((CH3)3CN)(NH3)* + H*", "face": "β-Mo₂N(001)", "about": "Part of a network of reactions for the thermal atomic layer deposition of Mo2N on itself. The slab was cut from the crystal at rev-vdW-DF2's lattice (a = 4.244, c = 7.987 Å), and is 10.3 Å thick, with its lowest 67% of atoms held and Mo and N outermost. In rev-vdW-DF2 it had the lowest surface energy of 12 endings with the film's own formula, of 8 low-index faces that aren't polar, each in its smallest cell. In rev-vdW-DF2's tests of this slab with Cl, CO and an adatom, a finer k-mesh than the energies' moved an energy of adsorption by up to 0.03 eV (1.3%), a wider cell (where the site was the same) by 0.01 eV (0.4%), and more held layers by 0.01 eV (0.6%), where the percentages are of those energies' mean size. In rev-vdW-DF2 3.5% of the bulk crystal's phonon modes are imaginary, down to 125i cm⁻¹, so it may distort, though this slab didn't. By that functional's static energies this ending would take up more N wherever the film is stable, so a lone fragment here binds to a face that would probably be partly covered. Vibrations are taken on a rigid slab, so by the reduced mass the stretch of a bond to one of its N, other than H's, can be a quarter or more too low. The film is taken to be this form of the crystal, though it may grow in another, or be amorphous.", "method": "Plane-wave PAW DFT in our DFT code. rev-vdW-DF2 made the structures and vibrations, from starts that learned potentials proposed, and r²SCAN+rVV10, optB88-vdW and RPBE are single points on those structures. optB88-vdW is close kin to rev-vdW-DF2, so their agreement shows little, and RPBE has no dispersion, so it binds large fragments too weakly. A star marks what is adsorbed. Each fragment is alone in its cell on a clean face, where a film that grows is crowded and rough. Energies are electronic, with no zero-point energy unless they say so. The slab is Mo72N36, with its lowest 72 atoms held, in a cell of 1.08 nm² by 27.5 Å, with a dipole correction. Its k-mesh is 2×2 shifted for structures and 3×3 shifted for energies, which are extrapolated from a Gaussian smearing of 0.2 eV. Each energy had a search for lower electronic states. rev-vdW-DF2's also tested for a magnet, and the other methods have spin only where it found one. Wavenumbers are with the slab held still, so by the reduced mass the stretch of a bond to one of its atoms is too low, by up to about half where that atom is much the lighter. Reactants and products are each at their lowest found, and apart, from runs that aren't among those timed here. Atoms count as bonded within 1.22 times the sum of their covalent radii plus 0.1 Å, and hollows of different stacking aren't told apart.", "search": "The learned potential PET-MAD began 18 scans and 40 guesses with the bonds half made, and refined the lowest, which it also tried at 24 other places. Another learned potential climbed from 32 copies of the lowest tops. DFT tried 3 of the lowest paths, and a lower one may exist. Moves between sites and conformers are taken to be faster than the step. One calculator jumped between all these structures, which is the likely cause of any warning on its trajectory's energy.", "known_errors": ["Against 15 barriers of small molecules on Ru, Rh, Ir and NiAl, derived from measurements (three are those of functionals that match molecular beams, one of them RPBE), the mean absolute error was 0.41 eV (46% of the mean size) in rev-vdW-DF2, 0.50 (55%) in r²SCAN+rVV10, 0.35 (39%) in optB88-vdW and 0.16 (18%) in RPBE. On average rev-vdW-DF2 put the 7 from the gas 0.56 eV (77%) too low, the 5 splittings on the surface 0.29 eV (31%) too low and the 3 recombinations 0.28 eV (22%) too high. In rev-vdW-DF2, 29 differences between them of over 0.2 eV (0.87 on average) were 58% off, and 86% had the right sign. So rev-vdW-DF2 missed our pass mark (0.2 eV and 25%, with differences under 50% off and 85% right in sign). RPBE met it. Trends between faces are barely tested. No measured case had a halogen, a precursor or a large ligand, or was on Mo or a silicide.", "In all 26 whole reactions that were checked against tabulated enthalpies (of metal halides, carbonyls and RuO₄), all four methods put the way from the gaseous precursor to the film too far uphill, by a mean 1.6 to 1.9 eV a molecule (47% to 57% of the mean size). Their spread doesn't show this error, and how it's shared among the steps is unknown.", "A random 162 steps were searched again on PET-MAD alone, about three times as hard and from another seed. In rev-vdW-DF2 its top was over 0.1 eV lower (about 14% of a typical barrier) in 24, and that much higher in 11. Only 10 of the lower ones were converged saddles that lead to the products, and those were at most 0.5 eV lower.", "As a test of the program alone, VASP made r²SCAN+rVV10 single points on the same structures for 1099 steps of smaller fragments without spin. Its barriers differed from our DFT code's by a mean 0.004 eV (0.6% of their mean size), and by at most 0.03."], "outcome": "The top is a saddle that was converged on DFT's forces, with a negative curvature along its mode. DFT relaxations from its two sides gave the structures before and after it. Those could stop at 0.05 eV/Å, so either may be a shelf and no true minimum.", "top_above_the_reactants_eV": {"r²SCAN+rVV10": 1.15, "optB88-vdW": 1.15, "RPBE": 1.17}, "reaction_energy_eV": {"rev-vdW-DF2": -0.22, "r²SCAN+rVV10": -0.22, "optB88-vdW": -0.13, "RPBE": -0.02, "range": "0.20 eV, 136% of their mean size (0.09 eV without RPBE)", "signs": "too near zero to tell"}, "rates": {"about": "By transition-state theory, at kT/h over the highest in free energy of the top and the two sides, with no tunnelling, diffusion or count of equivalent paths. Where two fragments meet, a constant is per site, and is to be multiplied by both coverages. The adsorbate's atoms vibrate harmonically on a rigid slab, with imaginary modes and those under 50 cm⁻¹ raised to that, which understates the entropy of what is loosely bound.", "°C": [200, 300, 400], "forward": {"rev-vdW-DF2_zero_point_change_to_the_top_eV": -0.2, "rev-vdW-DF2_prefactor_over_the_top_at_300_°C_per_s": "1.6e+13", "log10_rate_constant_per_s": {"rev-vdW-DF2": [3.9, 5.6, 6.8], "r²SCAN+rVV10": [3.0, 4.8, 6.1], "optB88-vdW": [3.0, 4.8, 6.1], "RPBE": [2.8, 4.7, 6.0], "range": [1.1, 0.9, 0.8], "range_without_RPBE": [0.9, 0.8, 0.7]}}, "backward": {"rev-vdW-DF2_zero_point_change_to_the_top_eV": 0.0, "rev-vdW-DF2_prefactor_over_the_top_at_300_°C_per_s": "1.2e+13", "log10_rate_constant_per_s": {"rev-vdW-DF2": [-0.6, 1.8, 3.5], "r²SCAN+rVV10": [-1.6, 1.0, 2.8], "optB88-vdW": [-0.6, 1.8, 3.5], "RPBE": [0.3, 2.6, 4.2], "range": [1.9, 1.6, 1.4], "range_without_RPBE": [1.0, 0.8, 0.7]}}}, "in_rev-vdW-DF2": {"apart": {"Mo((CH3)3CNH)(NH3)*": "Mo to 4 Mo; N to 1 Mo", "Mo((CH3)3CN)(NH3)*": "Mo to 4 Mo; N to 2 Mo", "H*": "H to 4 Mo"}, "along_the_path": {"before": {"eV_against_the_top_on_the_structures_mesh": -0.93, "parting_N15–H16_Å": 1.03, "bonded": "Mo to 4 Mo; N to 1 Mo"}, "top": {"eV_against_the_top_on_the_structures_mesh": 0.0, "parting_N15–H16_Å": 1.38, "bonded": "Mo to 4 Mo; N to 1 Mo"}, "after": {"eV_against_the_top_on_the_structures_mesh": -1.27, "parting_N15–H16_Å": 2.93, "bonded": "Mo to 4 Mo; N to 1 Mo; H to 1 Mo"}}, "at_the_top": {"bonds_to_the_slab_Å": {"Mo1–Mo(s)": [2.49, 2.62, 2.94, 2.97], "N15–Mo(s)": [2.06]}, "own_bonds_Å": {"C2–C6": 1.54, "C6–C7": 1.54, "C6–C11": 1.54, "Mo1–N15": 2.01, "C6–N15": 1.47, "Mo1–H16": 1.87, "Mo1–N17": 2.25}, "bader_charge_e": -0.13, "bader_charges_e": {"Mo1": 0.61, "C2": 0.01, "C6": 0.37, "C7": 0.02, "C11": 0.01, "N17": -1.1}, "work_function_eV": {"clean": 4.15, "with_it": 2.88}, "d_band_centre_of_the_bonded_atoms_when_clean_eV": -0.3, "largest_move_of_a_slab_atom_Å": 0.12, "wavenumbers_cm-1": "1295i 51 65 72 78 107 124 140 160 171 200 216 244 265 286 316 351 367 387 462 503 553 570 592 765 787 881 895 926 937 988 1011 1152 1164 1189 1195 1305 1324 1351 1405 1415 1421 1425 1432 1440 1448 1553 1569 2821 2880 2918 2959 2968 2982 2998 3007 3011 3211 3350 3428", "structure_Å": "Mo1 0.00 0.00 1.57; C2 -0.87 -1.78 4.21; H3 -1.21 -2.28 5.13; H4 -1.10 -0.70 4.31; H5 0.22 -1.91 4.13; C6 -1.58 -2.36 2.98; C7 -3.09 -2.12 3.09; H8 -3.32 -1.05 3.10; H9 -3.61 -2.59 2.23; H10 -3.49 -2.58 4.01; C11 -1.30 -3.87 2.89; H12 -1.90 -4.31 2.06; H13 -1.60 -4.39 3.81; H14 -0.23 -4.07 2.70; N15 -1.11 -1.67 1.77; H16 0.25 -1.86 1.58; N17 0.29 1.79 2.89; H18 1.16 1.80 3.43; H19 0.33 2.58 2.22; H20 -0.50 1.98 3.53; Mo(s) 1.55 1.05 -0.25; Mo(s) -1.43 -1.85 -0.26; Mo(s) -1.38 1.07 -0.21; Mo(s) 1.53 -1.76 -0.22"}}, "doubts": ["Some of these results are doubtful; see the notes after them."], "notes_on_the_results": {"doubts": ["The top had the program's warning on its electronic state: density in vacuum."]}, "run_times": ["a search for a fragment's poses with the learned potential PET-MAD (128 atoms): 1,036 s on 16 vCPUs (AMD EPYC).", "a search for a step's saddles with the learned potential PET-MAD (128 atoms): 923 s on 16 vCPUs (Intel Xeon).", "rev-vdW-DF2 search for a saddle and its ends in our DFT code, with the learned potential PET-MAD choosing the steps, 2 runs (128 atoms): 1,801 to 2,945 s each on 16 vCPUs (AMD EPYC, Intel Xeon).", "rev-vdW-DF2 relaxation of a slab in our DFT code (108 atoms): 56 s on 16 vCPUs (AMD EPYC).", "rev-vdW-DF2 single point on a slab in our DFT code, with a search for lower electronic states, 3 runs (108 to 128 atoms): 31 to 1,487 s each on 16 vCPUs (AMD EPYC, Intel Xeon).", "r²SCAN+rVV10 single point on a slab in our DFT code, with a search for lower electronic states, 2 runs (108 to 128 atoms): 227 to 333 s each on 16 vCPUs (AMD EPYC, Intel Xeon).", "optB88-vdW single point on a slab in our DFT code, with a search for lower electronic states, 2 runs (108 to 128 atoms): 95 to 98 s each on 16 vCPUs (AMD EPYC, Intel Xeon).", "RPBE single point on a slab in our DFT code, with a search for lower electronic states, 2 runs (108 to 128 atoms): 122 to 148 s each on 16 vCPUs (Intel Xeon).", "searches for saddles and their ends with a learned potential, and not DFT (128 atoms): 28 s on one shared H100.", "rev-vdW-DF2 force constants of an adsorbate by finite differences in our DFT code, 4 runs (128 atoms): 633 to 2,318 s each on 16 vCPUs (AMD EPYC, Intel Xeon)."]}